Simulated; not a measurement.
{"formula": "Ag3CrCl7", "space_group": "Cm", "property": "magnetic ordering temperature, exchange couplings and magnons", "method": {"name": "r²SCAN linear response, with a classical Monte Carlo", "program": "The DFT code and UppASD 6.0.2"}, "notes": ["These values belong to the calculated collinear order, which may well not be the real one, and another order would have others.", "The spins are turned slightly, with all the electrons free to relax, and the energy is mapped on E = −Σ J e·e over pairs of unit vectors, so a positive J favours parallel spins.", "The response leaves out the U with which the crystal was relaxed.", "The model leaves out anisotropy, which can hold a collinear order against a small gain.", "The Curie–Weiss temperature is much rougher than an ordering temperature, and can have the wrong sign where couplings compete.", "A coupling's neighbours are the number of such pairs that an atom of its first site has, on average.", "The remaining notes are on the crystal's structure and ground state.", "r²SCAN+U+rVV10 can choose the wrong magnetic order, or give one to a crystal that really has none."], "caution": "Some of these results are doubtful; see the notes after them.", "structure": {"cell": {"a": 10.02, "b": 8.253, "c": 7.186, "beta": 117.72}, "sites": [["Ag", "2a", 0, 0, 0], ["Ag", "4b", 0.0687, 0.2373, 0.5401], ["Cr", "2a", 0.437, 0, 0.8297], ["Cl", "2a", 0.2194, 0, 0.8735], ["Cl", "2a", 0.6524, 0, 0.7496], ["Cl", "2a", 0.9385, 0, 0.3174], ["Cl", "4b", 0.0512, 0.3027, 0.0807], ["Cl", "4b", 0.3282, 0.2009, 0.5618]], "relaxed_in": "r²SCAN+U+rVV10 (U = 1 eV on Cr)", "starting_structure": "a calculated one from the Alexandria database"}, "values": {"curie_temperature_K": null, "mean_field_temperature_K": null, "curie_weiss_temperature_K": 22, "model_keeps_the_order": false, "magnon_bandwidth_meV": null, "mean_spins_with_what_they_induce_μB": {"Cr": 2.62}, "chief_couplings": [{"pair": "Cr–Cr", "distance_Å": 6.49, "neighbours": 4, "J_meV": 0.9}, {"pair": "Cr–Cr", "distance_Å": 7.19, "neighbours": 2, "J_meV": -0.07}, {"pair": "Cr–Cr", "distance_Å": 7.76, "neighbours": 4, "J_meV": 0.42}, {"pair": "Cr–Cr", "distance_Å": 8.25, "neighbours": 2, "J_meV": 0.33}, {"pair": "Cr–Cr", "distance_Å": 9.22, "neighbours": 2, "J_meV": 0.2}, {"pair": "Cr–Cr", "distance_Å": 10.02, "neighbours": 2, "J_meV": -0.43}]}, "ground_state": {"method": "r²SCAN+U+rVV10", "program": "dft", "energy_above_hull_meV_per_atom": 79, "magnetic_order": "ferromagnetic", "kind_of_order_is_decided_in_this_method": false}, "notes_on_the_results": {"notes": ["An oxide or a halide without a gap is often a false metal, whose couplings can be far from the real crystal's.", "In this calculation it is a metal.", "All of one atom's couplings add up to: Cr +5.57 meV. The model fades them out between 12 and 24 Å, and each sum is of the faded ones, though the chief couplings are given whole.", "Cooled in UppASD, the model ends in a spiral with a period of about 43 Å, 0.06 meV per spin below this order. That gain is 2.2% of the cooled state's energy. In that state the Cr–Cr pairs at 6.49 Å that are parallel in this order have a mean cosine of +0.81, and the Cr–Cr pairs at 10.02 Å that are parallel in this order have a mean cosine of +0.31.", "In a classical Monte Carlo (UppASD) the cooled state orders at 15 K, against 22 K in mean field. Since that state isn't the collinear order that was calculated, neither of its temperatures is given as a value. Couplings from small turns may not hold so far from the calculated order, so they suggest only that turning some spins would lower it.", "The response is on a k-mesh of 360 points, with a smearing of 0.1 eV.", "A metal's distant couplings converge slowly. In our test on 142 metals of up to 16 atoms, by the force theorem, a k-mesh 1.5 times as fine, with the couplings faded out by 36 Å, changed the mean-field temperature by a median 1%. It changed those stiffnesses and magnon speeds that we would give as values by a median 3%, and one in ten by over 14%, and it reversed the order's stability against small turns in 9 of the metals.", "The remaining notes are on the crystal's structure and ground state.", "The magnetic order is undecided, since the lowest states are too close to rank with confidence.", "The ground state's Fermi level lies about 0.5 eV below a gap of about 1.1 eV, with 1 hole between them for every 11 atoms.", "The crystal comes out as a metal with its U, which suits insulators: a U favours moments, and an order of charges or orbitals that would open a gap can be missed."]}, "run_times": {"this_property": ["r²SCAN single point (11 atoms, 60 k-points, spin-polarised, light settings): 64 s on 4 vCPUs (Intel Xeon).", "r²SCAN single point with exchange couplings (11 atoms, 360 k-points, spin-polarised): 19 min on 16 vCPUs (Intel Xeon).", "UppASD, classical Heisenberg Monte Carlo temperature scan with the model's ground state (1 spin and 107 couplings per cell, supercells of some thousands of spins): 5.5 min on 2 vCPUs (AMD EPYC).", "Together these used 5.4 vCPU-hours."]}}